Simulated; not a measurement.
{"formula": "ZnInTiF6", "space_group": "C2/c", "property": "magnetic ordering temperature, exchange couplings and magnons", "method": {"name": "r²SCAN+U (U = 1.4 eV on Ti) fit to collinear orders' energies, with a classical Monte Carlo", "program": "The DFT code and UppASD 6.0.2", "known_error": "On oxides and fluorides with a U it was mostly too low, and came within a quarter of the measured ordering temperature for 7 of 9 in our first test but only 1 of 11 in a second, where it gave 0.1 to 2 times the measured one, and it was far too high for a ferromagnetic iodide."}, "notes": ["These values belong to the calculated collinear order, which may well not be the real one, and another order would have others.", "The couplings are from the energies of collinear orders, with the relaxed crystal held. 15 runs were made, in cells of up to 36 atoms. The k-meshes have 15 to 30 points.", "The remaining notes are on the crystal's structure and ground state.", "In our tests on five chlorides and bromides, the gap in r²SCAN with a U was up to 1.5 eV too narrow. We have tested no fluoride, whose gap may be several eV too narrow.", "r²SCAN+U can choose the wrong magnetic order, or give one to a crystal that really has none.", "A U can give moments to a compound with one d electron that really has none, as it does the metal SrVO₃, and VO₂, whose ions really pair.", "With a U, an order of the d orbitals can distort a crystal far more than it really does."], "caution": "The crystal's structure or ground state is in some doubt; see the notes after the results.", "structure": {"cell": {"a": 5.43, "b": 9.421, "c": 11.662, "beta": 90.11}, "sites": [["Zn", "4e", 0, 0.3299, 0.25], ["In", "4a", 0, 0, 0], ["Ti", "4e", 0, 0.6647, 0.25], ["F", "8f", 0.1206, 0.4985, 0.6591], ["F", "8f", 0.1806, 0.1927, 0.6584], ["F", "8f", 0.1924, 0.1884, 0.156]], "relaxed_in": "r²SCAN+U (U = 1.4 eV on Ti)", "starting_structure": "a calculated one from the Alexandria database"}, "values": {"curie_temperature_K": null}, "ground_state": {"method": "r²SCAN+U", "program": "dft", "energy_above_hull_meV_per_atom": 56, "magnetic_order": "ferromagnetic", "kind_of_order_is_decided_in_this_method": false}, "notes_on_the_results": {"notes": ["They are fitted to E = −Σ J e·e over pairs of unit vectors, so a positive J favours parallel spins. There are 6 couplings, out to 8.5 Å, which take in those of longer bonds. The fit has no separate term for one bond within that reach, at 8.56 Å, so its coupling is either missing or taken in by others. The fit misses the energies by 0.00 meV per spin, where those energies span 0.02 meV per spin. The spins are Ti 1.0 μB, by the orders' net moments.", "No coupling reaches 0.01 meV, so its spins are as good as free, and there are no values.", "The remaining notes are on the crystal's structure and ground state.", "The crystal's relaxation began in space group P-31c with 18 atoms in the primitive cell, and didn't keep that symmetry.", "The magnetic order is undecided, since the lowest states are too close to rank with confidence."]}, "run_times": {"this_property": ["r²SCAN+U single point, 2 runs (18 atoms, 30 k-points, spin-polarised): 26 to 32 s each on 4 vCPUs (AMD EPYC).", "r²SCAN+U single point, 13 runs (36 atoms, spin-polarised): from 10 s (16 k-points) to 22 s (25 k-points) on 16 vCPUs (AMD EPYC), summing to 3.4 min.", "Together these used 58 vCPU-minutes."]}}